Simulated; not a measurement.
{"material": "amorphous SiO₂/largely crystalline HfO₂ with an oxide layer of 75% Pa and 25% Eu", "family": "dipole layers between amorphous silica and largely crystalline hafnia", "design": {"dopant": "Pa", "codopant": "Eu", "share": 25}, "added_cations_1e14_per_cm2": {"Eu": 1.81, "Pa": 5.44}, "method": "Learned potentials made this structure. NEP89 quenched the two films, and PET-MAD relaxed them, and then, with every mass set to 25 u, melted the middle of the stack at 5000 K, held it at 3200 K for 4.5 ps, cooled it to 1400 K in 9 ps and then to 100 K, and relaxed it. r²SCAN in VASP at 420 eV (PAW, Γ point, dipole correction) then relaxed it for up to 12 steps, towards 0.12 eV/Å. Atoms tagged 0 stayed where the potentials put them, and those tagged 2 moved as one body. A threshold shift is the vacuum step of a blank, which is the same stack with a layer of HfO₂, less this stack's. The learned potential is poor for open 4f shells, so it melted Y in place of Eu, and only the DFT relaxation tells the two apart. There Eu is trivalent, with its 4f electrons held in the core, so their levels are left out of the gap. Our DFT code has no PAW file of Eu, Gd or Yb with 4f in the core, so VASP calculated these cells. The undoped ones are our DFT code's.", "check_against_measurements": "This method missed its check: for six elements, differences between mean shifts were 0.32 V off, where 0.25 was allowed and predicting no change gives 0.44. That supports a large change's direction, and not its size. The other quantities are unchecked. No measured shift was compared for Eu. No measured shift was compared for Pa.", "limits": "There is no silicon channel, gate metal or fixed charge, and the layer was put at the interface by hand. The potentials have no explicit long-range electrostatics. PET-MAD's energies favour large dipoles more than r²SCAN's do, so it probably exaggerates differences between layers. The slab's free faces can set its gap. The melt's height is fixed by an assumed volume for each oxide, which the added thickness mostly repeats.", "note": "This is one small glass. Its step scatters from glass to glass by 0.6 to 1.2 V, depending on the layer, so only the mean of many is a prediction. A state's shares are of its weight inside VASP's PAW spheres, and another division would give other shares.", "zero_of_the_shifts": "The blank only adds HfO₂ to HfO₂, which should shift nothing, yet its vacuum step lies 0.26 ± 0.05 V from that of the stack with no layer, for an unknown cause. So the zero of these shifts is unsure by about that much, and those from the blank were mostly more negative than the measured ones.", "threshold_shift_of_all_cells_V": {"mean": -0.34, "standard_error": 0.055, "cells": 128, "mean_from_the_stack_with_no_layer": -0.075}, "r2SCAN": {"vacuum_step_hafnia_less_silica_eV": -0.985, "slab_gap_eV": 2.977, "highest_filled_state_shares": {"O": 0.89, "Si": 0.0, "Hf": 0.04, "Eu": 0.06, "Pa": 0.02}, "lowest_empty_state_shares": {"O": 0.02, "Si": 0.0, "Hf": 0.0, "Eu": 0.0, "Pa": 0.97}, "threshold_shift_V": -0.921, "largest_force_left_eV_per_angstrom": 0.11, "dopants": {"Eu": {"effective_coordination_number": 6.01, "oxygen_bond_angstrom": 2.354, "share_of_its_oxygens_on_Si": 0.23, "share_of_its_oxygens_on_Hf": 0.62}, "Pa": {"effective_coordination_number": 5.82, "oxygen_bond_angstrom": 2.212, "share_of_its_oxygens_on_Si": 0.3, "share_of_its_oxygens_on_Hf": 0.67}}, "Si_O_Si_bridges": 42, "oxygens_on_one_Si": 12, "O_O_bonds": 0}, "structure_from_the_learned_potentials": {"cell_angstrom": [10.5, 10.5, 30.0], "elements": "O O O O O Si O Si O O O O Si O Si O Si O Si O O O O Si O Si Si Si O Si O O O Si O Si Si O Si Si O O Si O O Si O Si O O O O O O O Si Si O O O O Si O O O O O O Si O O Si O Hf O O O O Hf Hf O O Hf O O Hf O O Hf O Hf O O O O O Hf O Hf O O O O O O O Hf O O O Hf Hf Hf O O Hf O Hf Hf O O O Hf Hf Hf O O O O O O Hf Hf Hf O O Hf O O O O O O Hf Eu O Pa O Pa O O O O Pa O O O O O O O O O O Eu O Pa O Pa Pa", "tags": "00010111010101100110000000010110111000000010110111001100010111111011110112222121121122112121222212112222122121122112121222111122211211121111121211111111111111111111111111", "positions_angstrom": [[1.98, 3.914, 8.101], [7.871, 2.614, 8.218], [5.545, 5.747, 6.722], [4.614, 8.063, 10.432], [4.013, 0.08, 6.142], [10.038, 1.029, 11.34], [0.84, 5.164, 10.155], [9.337, 6.98, 13.097], [9.98, 6.447, 5.341], [8.338, 7.821, 12.123], [4.756, 4.007, 8.49], [5.559, 1.473, 13.09], [0.583, 4.335, 8.83], [7.4, 10.151, 12.876], [3.79, 8.861, 11.648], [0.914, 9.46, 9.08], [7.845, 2.907, 6.603], [0.403, 4.002, 12.472], [1.946, 0.066, 9.692], [8.814, 4.104, 6.082], [8.344, 1.584, 5.768], [6.611, 7.559, 8.4], [1.002, 4.284, 5.687], [5.262, 9.753, 6.758], [1.362, 9.98, 6.566], [8.335, 0.04, 6.29], [10.143, 5.045, 6.181], [7.983, 9.31, 11.612], [5.351, 8.254, 6.135], [4.151, 5.22, 12.072], [6.956, 9.259, 10.338], [2.798, 0.661, 8.394], [9.114, 1.753, 18.239], [5.896, 10.438, 13.411], [6.773, 3.757, 12.956], [9.176, 7.733, 5.979], [5.084, 4.227, 6.921], [10.095, 8.07, 7.276], [2.203, 3.553, 6.512], [0.196, 9.522, 7.631], [6.27, 3.27, 6.353], [4.989, 9.603, 8.346], [5.577, 2.85, 12.351], [9.394, 0.018, 7.545], [8.836, 2.125, 10.873], [5.77, 4.038, 9.837], [2.123, 1.965, 6.208], [0.955, 5.322, 11.754], [5.629, 10.335, 15.002], [5.02, 5.198, 10.703], [6.756, 10.362, 6.63], [8.835, 9.25, 5.361], [2.557, 5.505, 12.068], [2.882, 8.09, 12.745], [10.26, 2.956, 9.003], [2.582, 0.539, 6.795], [6.294, 7.138, 6.852], [2.914, 9.963, 10.818], [7.734, 7.048, 6.171], [8.148, 1.768, 14.915], [8.576, 5.603, 13.571], [8.177, 0.514, 18.695], [4.87, 6.256, 13.071], [0.154, 6.629, 12.209], [0.952, 1.1, 10.504], [10.331, 5.324, 7.783], [7.458, 4.233, 9.885], [9.789, 7.755, 14.427], [8.631, 3.044, 9.546], [4.144, 3.646, 12.652], [3.7, 4.014, 6.104], [5.784, 8.604, 9.411], [8.601, 7.549, 17.113], [1.764, 7.32, 23.132], [5.261, 0.637, 24.659], [0.013, 0.951, 22.833], [5.26, 3.444, 24.597], [9.126, 4.349, 19.591], [8.764, 2.07, 23.127], [3.371, 3.593, 20.523], [2.774, 3.043, 15.637], [1.761, 0.638, 24.654], [4.788, 0.964, 19.239], [3.81, 2.66, 18.77], [5.265, 8.697, 24.605], [5.265, 7.321, 23.136], [0.992, 3.073, 18.153], [1.816, 7.708, 20.975], [3.514, 9.986, 24.231], [6.259, 6.034, 16.978], [0.015, 9.988, 24.229], [6.913, 5.382, 20.077], [3.513, 0.952, 22.839], [8.764, 5.885, 24.657], [5.259, 5.884, 24.659], [7.018, 8.729, 22.654], [2.134, 9.532, 17.906], [0.013, 6.204, 22.837], [7.138, 3.35, 20.302], [3.071, 0.865, 14.042], [1.762, 5.884, 24.652], [3.513, 6.204, 22.837], [1.76, 3.444, 24.592], [7.013, 6.205, 22.844], [0.55, 9.79, 19.033], [3.507, 3.474, 22.642], [0.011, 4.733, 24.221], [10.341, 1.465, 12.856], [0.013, 8.724, 22.651], [9.986, 5.272, 16.892], [2.144, 6.21, 19.198], [3.509, 4.734, 24.223], [5.262, 2.07, 23.13], [6.822, 1.393, 19.126], [6.898, 3.751, 18.229], [7.015, 9.987, 24.235], [5.255, 2.522, 20.918], [1.762, 2.069, 23.123], [3.865, 1.202, 15.77], [1.767, 8.695, 24.6], [8.762, 3.446, 24.596], [0.008, 3.475, 22.638], [10.345, 7.119, 16.206], [6.934, 8.609, 20.547], [10.43, 8.44, 20.311], [8.684, 2.221, 21.016], [7.011, 3.478, 22.644], [7.014, 0.955, 22.845], [8.765, 8.696, 24.609], [1.58, 4.671, 20.402], [6.543, 8.062, 18.667], [7.012, 4.735, 24.228], [7.393, 2.354, 16.748], [3.728, 8.751, 20.586], [3.237, 7.934, 18.794], [8.768, 0.638, 24.656], [1.165, 4.091, 16.49], [2.35, 0.574, 16.812], [5.265, 7.509, 21.06], [2.455, 5.403, 17.405], [1.857, 2.145, 20.978], [3.522, 8.728, 22.649], [1.512, 8.195, 16.452], [8.765, 7.324, 23.137], [1.862, 2.489, 13.614], [4.846, 10.354, 17.54], [6.447, 5.68, 14.702], [8.498, 9.882, 19.806], [0.077, 2.915, 19.979], [5.431, 10.018, 20.569], [9.344, 10.082, 11.155], [5.612, 2.674, 10.724], [3.088, 10.412, 19.65], [6.234, 8.813, 16.649], [6.842, 7.695, 14.892], [0.24, 7.023, 18.957], [7.664, 10.48, 17.214], [8.682, 7.541, 20.938], [4.249, 8.087, 15.883], [0.132, 3.116, 14.992], [5.452, 2.43, 16.419], [1.341, 5.842, 14.994], [3.976, 5.213, 19.558], [7.695, 4.104, 15.654], [4.579, 4.406, 17.444], [4.963, 9.514, 12.517], [7.958, 5.918, 18.381], [4.416, 5.335, 15.358], [8.932, 3.203, 13.768], [3.004, 7.036, 14.694]]}, "structure_after_r2SCAN": {"cell_angstrom": [10.5, 10.5, 30.0], "elements": "O O O O O Si O Si O O O O Si O Si O Si O Si O O O O Si O Si Si Si O Si O O O Si O Si Si O Si Si O O Si O O Si O Si O O O O O O O Si Si O O O O Si O O O O O O Si O O Si O Hf O O O O Hf Hf O O Hf O O Hf O O Hf O Hf O O O O O Hf O Hf O O O O O O O Hf O O O Hf Hf Hf O O Hf O Hf Hf O O O Hf Hf Hf O O O O O O Hf Hf Hf O O Hf O O O O O O Hf Eu O Pa O Pa O O O O Pa O O O O O O O O O O Eu O Pa O Pa Pa", "tags": "00010111010101100110000000010110111000000010110111001100010111111011110112222121121122112121222212112222122121122112121222111122211211121111121211111111111111111111111111", "positions_angstrom": [[1.98, 3.914, 8.101], [7.871, 2.614, 8.218], [5.545, 5.747, 6.722], [4.689, 8.105, 10.463], [4.013, 0.08, 6.142], [10.109, 1.122, 11.287], [0.861, 5.206, 10.114], [9.478, 7.129, 12.977], [9.98, 6.447, 5.341], [8.467, 7.919, 11.982], [4.756, 4.007, 8.49], [5.799, 1.65, 13.102], [0.583, 4.335, 8.83], [7.503, 10.231, 12.751], [3.87, 8.946, 11.647], [0.914, 9.46, 9.08], [7.845, 2.907, 6.603], [0.489, 4.15, 12.442], [1.956, 0.065, 9.679], [8.814, 4.104, 6.082], [8.344, 1.584, 5.768], [6.611, 7.559, 8.4], [1.002, 4.284, 5.687], [5.262, 9.753, 6.758], [1.362, 9.98, 6.566], [8.335, 0.04, 6.29], [10.143, 5.045, 6.181], [8.072, 9.399, 11.486], [5.351, 8.254, 6.135], [4.246, 5.34, 11.992], [7.028, 9.337, 10.24], [2.798, 0.661, 8.394], [9.34, 1.88, 18.09], [6.026, 10.572, 13.308], [6.865, 3.964, 12.871], [9.176, 7.733, 5.979], [5.084, 4.227, 6.921], [10.095, 8.07, 7.276], [2.203, 3.553, 6.512], [0.196, 9.522, 7.631], [6.27, 3.27, 6.353], [4.989, 9.603, 8.346], [5.696, 2.993, 12.311], [9.394, 0.018, 7.545], [8.871, 2.231, 10.902], [5.823, 4.094, 9.785], [2.123, 1.965, 6.208], [1.059, 5.447, 11.688], [5.813, 10.408, 14.899], [5.112, 5.285, 10.628], [6.756, 10.362, 6.63], [8.835, 9.25, 5.361], [2.663, 5.611, 11.93], [3.059, 8.181, 12.815], [10.26, 2.956, 9.003], [2.582, 0.539, 6.795], [6.294, 7.138, 6.852], [2.91, 9.959, 10.807], [7.734, 7.048, 6.171], [8.352, 1.819, 14.767], [8.726, 5.738, 13.437], [8.384, 0.652, 18.528], [4.99, 6.357, 12.984], [0.294, 6.787, 12.092], [1.015, 1.173, 10.448], [10.331, 5.324, 7.783], [7.506, 4.312, 9.814], [9.933, 7.904, 14.306], [8.637, 3.087, 9.528], [4.245, 3.762, 12.59], [3.7, 4.014, 6.104], [5.82, 8.63, 9.4], [8.771, 7.754, 16.924], [1.951, 7.406, 22.885], [5.449, 0.722, 24.412], [0.201, 1.036, 22.586], [5.448, 3.53, 24.35], [9.291, 4.484, 19.503], [8.952, 2.155, 22.88], [3.55, 3.667, 20.311], [2.957, 3.16, 15.563], [1.949, 0.723, 24.407], [4.999, 1.051, 19.043], [4.014, 2.738, 18.568], [5.453, 8.783, 24.358], [5.452, 7.407, 22.889], [1.147, 3.305, 18.006], [1.995, 7.781, 20.742], [3.702, 10.071, 23.984], [6.568, 6.153, 16.699], [0.203, 10.073, 23.982], [7.024, 5.471, 19.84], [3.701, 1.037, 22.592], [8.952, 5.97, 24.41], [5.446, 5.969, 24.412], [7.205, 8.815, 22.407], [2.346, 9.628, 17.739], [0.201, 6.289, 22.59], [7.333, 3.461, 20.105], [3.344, 0.978, 13.947], [1.95, 5.969, 24.405], [3.701, 6.29, 22.59], [1.947, 3.53, 24.345], [7.2, 6.29, 22.597], [0.737, 9.846, 18.812], [3.694, 3.559, 22.395], [0.198, 4.819, 23.974], [10.464, 1.572, 12.788], [0.201, 8.81, 22.404], [10.088, 5.426, 16.767], [2.318, 6.313, 19.032], [3.697, 4.82, 23.976], [5.45, 2.155, 22.883], [7.021, 1.542, 18.933], [7.2, 3.893, 17.997], [7.202, 10.073, 23.988], [5.437, 2.624, 20.697], [1.95, 2.154, 22.876], [4.108, 1.302, 15.676], [1.954, 8.781, 24.354], [8.95, 3.531, 24.348], [0.196, 3.561, 22.391], [10.499, 7.261, 16.078], [7.122, 8.716, 20.335], [10.607, 8.524, 20.097], [8.862, 2.298, 20.798], [7.199, 3.564, 22.397], [7.201, 1.04, 22.598], [8.953, 8.782, 24.362], [1.752, 4.765, 20.212], [6.789, 8.097, 18.478], [7.199, 4.82, 23.981], [7.614, 2.447, 16.562], [3.93, 8.847, 20.375], [3.41, 8.019, 18.613], [8.956, 0.724, 24.409], [1.34, 4.243, 16.315], [2.555, 0.649, 16.633], [5.457, 7.617, 20.829], [2.622, 5.607, 17.187], [2.047, 2.252, 20.752], [3.71, 8.813, 22.402], [1.729, 8.291, 16.253], [8.952, 7.409, 22.89], [2.06, 2.58, 13.493], [5.08, 10.485, 17.355], [6.638, 5.79, 14.495], [8.678, 10.001, 19.629], [0.251, 3.062, 19.839], [5.637, 10.11, 20.346], [9.421, 10.19, 11.039], [5.703, 2.74, 10.696], [3.295, 10.498, 19.437], [6.522, 8.879, 16.471], [6.987, 7.815, 14.642], [0.415, 7.117, 18.725], [7.845, 10.625, 17.054], [8.863, 7.615, 20.678], [4.497, 8.181, 15.875], [0.291, 3.231, 14.903], [5.692, 2.549, 16.233], [1.448, 5.969, 14.882], [4.115, 5.314, 19.379], [7.924, 4.171, 15.396], [4.796, 4.531, 17.279], [5.035, 9.771, 12.366], [8.189, 6.009, 18.229], [4.582, 5.46, 15.218], [9.111, 3.303, 13.651], [3.177, 7.132, 14.768]]}, "run_times": ["melt and quench of 2 cells with the learned potential PET-MAD, 64 runs (170 atoms): 2,748 to 5,863 s each on 4 vCPUs (AMD EPYC, Intel Xeon).", "r²SCAN relaxation in VASP, 128 runs (170 atoms): 1,240 to 6,112 s each on 16 vCPUs (AMD EPYC, Intel Xeon).", "HSE06 single point in VASP, 4 runs (170 atoms): 1,778 to 3,280 s each on 16 vCPUs (AMD EPYC)."]}